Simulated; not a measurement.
{"formula": "Ca2Au3Ga6", "space_group": "P-62m", "property": "Mössbauer parameters", "of": {"nucleus": "197Au"}, "method": {"name": "r²SCAN", "program": "dft", "known_error": "Those of linear gold(I) were 11 to 38% too small, and those of square-planar gold(III) up to 1.9 mm/s off, most of all where the measured one is near zero."}, "notes": ["Spin–orbit coupling is left out, which can move the gradients at and beside Au. In our tests it moved some heavy elements' by next to nothing, and Bi's in Bi₂Se₃ by over half.", "The line was fitted to shifts from −1.47 to +2.45 mm/s, so one outside that range may be further off."], "values": {"sites": {"Au": {"isomer_shift_mm_per_s": null, "quadrupole_splitting_mm_per_s": -1.53, "Vzz_1e21_V_per_m2": -13.7, "asymmetry": 0.56, "Vzz_axis": "at right angles to c (towards a neighbouring Ga)"}}}, "structure": {"cell": {"a": 7.812, "c": 4.189}, "sites": [["Ca", "2c", "1/3", "2/3", 0], ["Au", "3g", 0.3761, 0, 0.5], ["Ga", "3f", 0.1896, 0, 0], ["Ga", "3g", 0.6988, 0, 0.5]], "relaxed_in": "r²SCAN", "starting_structure": "a calculated one from the Alexandria database"}, "ground_state": {"method": "r²SCAN", "program": "dft", "energy_above_hull_meV_per_atom": 9, "magnetic_order": "none"}, "notes_on_the_results": {"notes": ["The parameters are for atoms at rest. Velocities are for the γ ray of 77.3 keV. The splitting has the sign of eQVzz, for the ground level's tabulated quadrupole moment Q of +547 mb (Stone, IAEA, INDC(NDS)-0833, 2021).", "At Au the isomer shift comes out as +4.53 mm/s.", "By Löwdin's projections in the DFT code, Au's d orbitals hold 9.56 electrons, and dxy + dx²−y² − (dxz + dyz)/2 − dz² is +0.03, with z along the axis of Vzz. These counts move charge from anions to cations, so they compare only between sites with like neighbours, and to about 0.03 electron. A positive imbalance makes Vzz more positive, but uneven p orbitals, which aren't counted, often outweigh it.", "The isomer shift is against a source in Pt, from the density at the nucleus by a straight line that is fitted to the measured shifts of 12 sites. It misses those by nearly a fifth of their range, so the shift isn't given as a value."]}, "run_times": {"this_property": ["r²SCAN single point with electric field gradients (11 atoms, 960 k-points): 54 s on 4 vCPUs (Intel Xeon).", "r²SCAN single point with electric field gradients on a coarser k-mesh as a check (11 atoms, 588 k-points): 56 s on 4 vCPUs (Intel Xeon).", "r²SCAN single point (11 atoms, 588 k-points): 38 s on 4 vCPUs (AMD EPYC).", "Together these used 9.9 vCPU-minutes."]}}